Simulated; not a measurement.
{"formula": "Ba2RuIrGe2", "space_group": "P-4m2", "property": "Mössbauer parameters", "of": {"nucleus": "99Ru"}, "method": {"name": "r²SCAN+rVV10", "program": "dft", "known_error": "In our tests its isomer shifts missed 11 measured ones by 0.06 mm/s on average, of a range of 1.9."}, "notes": ["The parameters are for atoms at rest. Velocities are for the γ ray of 89.4 keV. The coupling is eQVzz, for the excited level's tabulated quadrupole moment Q of +231 mb (Stone, IAEA, INDC(NDS)-0833, 2021).", "The isomer shift is against Ru metal, from the density at the nucleus by a straight line that is fitted to the measured shifts of 11 sites. Four of those are complex ions, which we calculated in salts of our own choice. We haven't compared this nucleus's calculated couplings with measured ones.", "Spin–orbit coupling is left out, which can move the gradients at and beside Ir. In our tests it moved some heavy elements' by next to nothing, and Bi's in Bi₂Se₃ by over half."], "values": {"sites": {"Ru": {"isomer_shift_mm_per_s": -0.48, "quadrupole_coupling_mm_per_s": 0.21, "Vzz_1e21_V_per_m2": 2.68, "asymmetry": 0, "Vzz_axis": "along c"}}}, "structure": {"cell": {"a": 4.318, "c": 8.261}, "sites": [["Ba", "2g", 0, 0.5, 0.3093], ["Ru", "1a", 0, 0, 0], ["Ir", "1b", 0.5, 0.5, 0], ["Ge", "2g", 0, 0.5, 0.8527]], "relaxed_in": "r²SCAN+rVV10", "starting_structure": "a calculated one from the Open Quantum Materials Database"}, "ground_state": {"method": "r²SCAN+rVV10", "program": "dft", "energy_above_hull_meV_per_atom": 2, "magnetic_order": "none"}, "notes_on_the_results": {"notes": ["By Löwdin's projections, Ru's d orbitals hold 7.49 electrons, and dxy + dx²−y² − (dxz + dyz)/2 − dz² is −0.31, with z along the axis of Vzz. These counts move charge from anions to cations, so they compare only between sites with like neighbours, and to about 0.03 electron. A positive imbalance makes Vzz more positive, but uneven p orbitals, which aren't counted, often outweigh it."]}, "run_times": {"this_property": ["r²SCAN+rVV10 single point with electric field gradients (6 atoms, 2,560 k-points): 23 s on 16 vCPUs (AMD EPYC).", "r²SCAN+rVV10 single point with electric field gradients (6 atoms, 1,210 k-points): 31 s on 4 vCPUs (AMD EPYC).", "r²SCAN+rVV10 single point (6 atoms, 576 k-points): 26 s on 4 vCPUs (AMD EPYC).", "Together these used 9.9 vCPU-minutes."]}}